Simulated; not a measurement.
{"formula": "Hf5MnFe4", "space_group": "P4/mmm", "property": "electric field gradients and quadrupole couplings", "method": {"name": "r²SCAN", "program": "dft", "known_error": "In our tests on 74 crystals, none a known magnet or with a U, 83 quadrupole couplings lay typically 10% from the measured ones, but small ones can be far off, and in four salts with nearly degenerate d orbitals Fe's Mössbauer splittings were mostly 1.6 to 3 times too large."}, "notes": ["The gradients are for atoms at rest. Vzz is the tensor's principal value of largest size. A coupling is the size of eQVzz/h, for the isotope's tabulated quadrupole moment Q (Stone, IAEA, INDC(NDS)-0833, 2021). A site's number counts its element's sites in the structure's order.", "Spin–orbit coupling is left out, which can move the gradients at and beside Hf. In our tests it moved some heavy elements' by next to nothing, and Bi's in Bi₂Se₃ by over half.", "The gradients are those of the magnetic state, whose order, uneven filling of the orbitals or slight distortion can give a site a gradient or an asymmetry that the structure's symmetry forbids. Where it makes a site's atoms differ, the largest is given. An NQR line leaves out the hyperfine field of that order, which would split it.", "The remaining notes are on the crystal's structure and ground state.", "r²SCAN puts the magnetic metals Cr, Fe and Co too low in energy beside many of their compounds, so one that has been made can seem unstable, most of all where that element is among its competing phases.", "r²SCAN can give a metal moments that are too large, or that the real one lacks, and can choose the wrong order."], "values": {"sites": {"Hf1": {"Vzz_1e21_V_per_m2": 2.46, "asymmetry": 0.0, "isotope": "177Hf", "quadrupole_coupling_size_MHz": 201, "highest_NQR_line_MHz": 43.0}, "Hf2": {"Vzz_1e21_V_per_m2": 2.64, "asymmetry": 0.0, "isotope": "177Hf", "quadrupole_coupling_size_MHz": 215, "highest_NQR_line_MHz": 46.1}, "Hf3": {"Vzz_1e21_V_per_m2": 3.4, "asymmetry": 0.0, "isotope": "177Hf", "quadrupole_coupling_size_MHz": 277, "highest_NQR_line_MHz": 59.3}, "Mn": {"Vzz_1e21_V_per_m2": -0.69, "asymmetry": 0.0, "Vzz_axis": "along c", "isotope": "55Mn", "quadrupole_coupling_size_MHz": 5.5, "highest_NQR_line_MHz": 1.65}, "Fe1": {"Vzz_1e21_V_per_m2": -0.37, "asymmetry": 0.0}, "Fe2": {"Vzz_1e21_V_per_m2": -0.06, "asymmetry": 0.0}}}, "structure": {"cell": {"a": 3.163, "c": 15.789}, "sites": [["Hf", "1a", 0, 0, 0], ["Hf", "2g", 0, 0, 0.1962], ["Hf", "2g", 0, 0, 0.3921], ["Mn", "1d", 0.5, 0.5, 0.5], ["Fe", "2h", 0.5, 0.5, 0.0987], ["Fe", "2h", 0.5, 0.5, 0.2962]], "relaxed_in": "r²SCAN", "starting_structure": "a calculated one from the Alexandria database"}, "ground_state": {"method": "r²SCAN", "program": "dft", "energy_above_hull_meV_per_atom": 77, "magnetic_order": "antiferromagnetic"}, "notes_on_the_results": {"notes": ["By Löwdin's projections, Mn's d orbitals hold 5.77 electrons, and dxy + dx²−y² − (dxz + dyz)/2 − dz² is −0.01, with z along the axis of Vzz. These counts move charge from anions to cations, so they compare only between sites with like neighbours, and to about 0.03 electron. A positive imbalance makes Vzz more positive, but uneven p orbitals, which aren't counted, often outweigh it.", "At Hf1, Hf2, Hf3, Fe1 and Fe2, a coarser mesh of k-points may change the gradient by up to a quarter, or by 0.04 × 10²¹ V/m² where it is small."]}, "run_times": {"this_property": ["r²SCAN single point with electric field gradients, 2 runs (20 atoms, spin-polarised): 91 s (288 k-points) and 2.7 min (578 k-points) on 16 vCPUs (AMD EPYC).", "r²SCAN single point (20 atoms, 288 k-points, spin-polarised): 99 s on 16 vCPUs (AMD EPYC).", "Together these used 94 vCPU-minutes."]}}